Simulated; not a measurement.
{"formula": "CdBeS2", "space_group": "I-42d", "property": "self-trapping of a carrier as a small polaron", "of": {"carrier": "electron"}, "method": {"name": "r²SCAN supercell at one k-point, searched from several distortions in PBEsol, with the carrier's self-interaction avoided by taking its energy from an orbital of the distorted, neutral cell and its forces from a run with a twentieth of it, and corrected for the cell's size", "program": "VASP 6.6.1, with our DFT code for the permittivities, and pydefect 0.10.1 for the correction", "known_error": "In 34 cases in oxides and halides, of which only three were free holes, it agreed with measurement on whether a carrier traps itself."}, "notes": ["A starting distortion around a single atom was calculated for Cd, and for no other element.", "The remaining notes are on the crystal's structure and ground state.", "The gap in r²SCAN is typically 20 to 30% too narrow, by our tests."], "values": {"trapping_energy_eV": 0.0}, "structure": {"cell": {"a": 5.47, "c": 10.183}, "sites": [["Cd", "4a", 0, 0, 0], ["Be", "4b", 0, 0, 0.5], ["S", "8d", 0.3137, 0.25, 0.125]], "relaxed_in": "r²SCAN", "starting_structure": "a calculated one from the Alexandria database"}, "ground_state": {"method": "r²SCAN", "program": "our DFT code", "energy_above_hull_meV_per_atom": 36, "magnetic_order": "none"}, "notes_on_the_results": {"notes": ["The supercell has 48 atoms, and its images lie 10.0 Å apart. In that cell, at one mean-value k-point, away from Γ, VASP relaxed two starting distortions with PBEsol, in which none bound the electron, and then the likeliest that hadn't stayed localised with r²SCAN. In r²SCAN, at that k-point, the undistorted cell's lowest empty orbital is 61% on S and 35% on Cd, counting only what lies within spheres about the atoms, which would miss much of it if it is s-like. The electron's level is the energy of the lowest empty orbital of the distorted, neutral cell.", "A localised electron is only metastable, and costs 0.46 eV more than a free one at the conduction-band bottom. So the trapping energy is given as 0. Its level lies 0.54 eV below that edge, and the distortion costs 1.00 eV.", "The carrier is shared by two Cd, which close from 3.73 to 2.96 Å and hold 22% and 19% of its orbital.", "These energies already include pydefect's correction for the cell's small size, mostly for the ions' polarisation beyond it. It lowers the electron's energy by 0.15 eV and deepens its level by 0.29 eV, but those parts depend on the supercell, and only the totals belong to the crystal. The correction uses a high-frequency permittivity of 5.1 to 5.5 by axis, and a static permittivity of 8.9 to 9.0 by axis."]}, "run_times": {"this_property": ["Our DFT code, r²SCAN single point (8 atoms, 75 k-points): 7 s on 4 vCPUs (Intel Xeon).", "Our DFT code, r²SCAN DFPT Γ-point phonons, permittivity and Born charges with their ground state (8 atoms, 5×5×5 k-mesh, further k-points of its own for the field's response): 19 s on 16 vCPUs (AMD EPYC).", "pydefect, finite-size charge corrections, 2 runs: 3 to 7 s each on 4 vCPUs (Intel Xeon)."]}}